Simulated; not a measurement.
{"formula": "SrMgPdAg", "space_group": "R3m", "property": "Bader charges", "method": {"name": "r²SCAN, with Bader's analysis of the density", "program": "our DFT code", "known_error": "In our tests on over 100 crystals, our DFT code's and VASP's mean charges of an element differed by 0.01 e in the median, and by about 0.3 e at most, in perchlorates, where our DFT code's match a calculation with all the electrons."}, "notes": ["A Bader charge is not an oxidation state: in a salt it's usually smaller, and in an alloy it also counts how the atoms share the space.", "Our own script averages the atoms' charges, and gives any maximum of the density on a bond between two like atoms of a non-metal or metalloid to those atoms.", "Electrons between the atoms, as in an electride, count as an atom's unless the density has a maximum there."], "structure": {"cell": {"a": 4.631, "c": 15.899}, "sites": [["Sr", "3a", 0, 0, 0], ["Mg", "3a", 0, 0, 0.4907], ["Pd", "3a", 0, 0, 0.8023], ["Ag", "3a", 0, 0, 0.2017]], "relaxed_in": "r²SCAN", "starting_structure": "a calculated one from the Alexandria database"}, "values": {"mean_charges_e": {"Sr": 1.37, "Mg": 1.41, "Pd": -1.67, "Ag": -1.11}, "mean_basin_volumes_Å3": {"Sr": 21.6, "Mg": 8.8, "Pd": 35.4, "Ag": 32.7}}, "ground_state": {"method": "r²SCAN", "program": "our DFT code", "energy_above_hull_meV_per_atom": 68, "magnetic_order": "none"}, "run_times": {"this_property": ["Our DFT code, r²SCAN single point with Bader charges (4 atoms, 2,560 k-points): 24 s on 4 vCPUs (AMD EPYC)."]}}